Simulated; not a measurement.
{"formula": "Ta6CrRu5", "space_group": "Cmmm", "property": "magnetic ordering temperature, exchange couplings and magnons", "method": {"name": "r²SCAN linear response, with a classical Monte Carlo", "program": "The DFT code and UppASD 6.0.2"}, "notes": ["The spins are turned slightly, with all the electrons free to relax, and the energy is mapped on E = −Σ J e·e over pairs of unit vectors, so a positive J favours parallel spins.", "The Curie–Weiss temperature is much rougher than an ordering temperature, and can have the wrong sign where couplings compete.", "A coupling's neighbours are the number of such pairs that an atom of its first site has, on average.", "An element's sites are numbered as they come in the structure.", "The values leave out spin–orbit coupling.", "The remaining notes are on the crystal's structure and ground state.", "r²SCAN puts the magnetic metals Cr, Fe and Co too low in energy beside many of their compounds, so one that has been made can seem unstable, most of all where that element is among its competing phases."], "caution": "Some of these results are doubtful; see the notes after them.", "values": {"curie_temperature_K": 51, "mean_field_temperature_K": 68, "curie_weiss_temperature_K": 67, "model_keeps_the_order": true, "magnon_bandwidth_meV": 194, "spin_wave_stiffness_meV_Å2": 544, "exchange_stiffness_pJ_per_m": 1.3, "mean_spins_with_what_they_induce_μB": {"Ru2": 0.24, "Ru3": 0.3}, "chief_couplings": [{"pair": "Ru2–Ru2", "distance_Å": 3.06, "neighbours": 2, "J_meV": 0.75}, {"pair": "Ru2–Ru2", "distance_Å": 6.31, "neighbours": 2, "J_meV": 1.41}, {"pair": "Ru2–Ru2", "distance_Å": 6.36, "neighbours": 2, "J_meV": 2.01}, {"pair": "Ru3–Ru3", "distance_Å": 3.09, "neighbours": 2, "J_meV": 0.82}, {"pair": "Ru3–Ru3", "distance_Å": 6.28, "neighbours": 2, "J_meV": 1.29}, {"pair": "Ru3–Ru3", "distance_Å": 6.36, "neighbours": 2, "J_meV": 2.66}, {"pair": "Ru2–Ru3", "distance_Å": 3.18, "neighbours": 2, "J_meV": 3.31}]}, "structure": {"cell": {"a": 4.412, "b": 13.267, "c": 6.358}, "sites": [["Ta", "4k", 0, 0, 0.2414], ["Ta", "8n", 0, 0.3377, 0.2459], ["Cr", "2b", 0.5, 0, 0], ["Ru", "2c", 0.5, 0, 0.5], ["Ru", "4i", 0, 0.1699, 0], ["Ru", "4j", 0, 0.1685, 0.5]], "relaxed_in": "r²SCAN", "starting_structure": "a calculated one from the Alexandria database"}, "ground_state": {"method": "r²SCAN", "program": "dft", "energy_above_hull_meV_per_atom": 52, "magnetic_order": "ferromagnetic", "kind_of_order_is_decided_in_this_method": false}, "notes_on_the_results": {"notes": ["No d or f shell in it has a moment of over 0.25 μB, so the model takes the atoms with the largest moments for its spins. Such moments needn't act as rigid spins, so its temperatures may be far off.", "In this calculation it is a metal. The moment on Ru1 (0.12 μB) counts as induced, and not as a spin. Induced moments are by Hirshfeld's partitioning.", "All of one atom's couplings add up to: Ru2 +15.6, Ru3 +18.9 meV. The model fades them out between 12 and 24 Å, and each sum is of the faded ones, though the chief couplings are given whole. Couplings that aren't listed change these sums markedly.", "In the model this order is stable against every small turn, so no spiral, canting or other order lies lower.", "Moments this small change their size as they turn, which the model leaves out, so the temperatures may be wrong by a factor of two or more.", "The magnons are from linear spin-wave theory without anisotropy. Their stiffness is the geometric mean of three principal values that run from 360 to 1200 meV Å². The higher magnons would be broadened by the electrons' spin flips. The model holds these small moments at a fixed size, so its magnons may be far off.", "The response is on a k-mesh of 576 points, with a smearing of 0.1 eV.", "A metal's distant couplings converge slowly. In our test on 142 metals of up to 16 atoms, by the force theorem, a k-mesh 1.5 times as fine, with the couplings faded out by 36 Å, changed the mean-field temperature by a median 1%. It changed those stiffnesses and magnon speeds that we would give as values by a median 3%, and one in ten by over 14%, and it reversed the order's stability against small turns in 9 of the metals.", "The remaining notes are on the crystal's structure and ground state.", "The magnetic order is undecided, since the lowest states are too close to rank with confidence. DFT often gives a metal weak moments that the real one lacks, so this one's may not be real."]}, "run_times": {"this_property": ["r²SCAN single point (12 atoms, 72 k-points, spin-polarised, light settings): 10 s on 4 vCPUs (AMD EPYC).", "r²SCAN single point with exchange couplings (12 atoms, 576 k-points, spin-polarised): 15 min on 16 vCPUs (Intel Xeon).", "UppASD, classical Heisenberg Monte Carlo temperature scan with the model's ground state and spin waves (4 spins and 2,500 couplings per cell, supercells of some thousands of spins): 7.8 min on 2 vCPUs (AMD EPYC).", "Together these used 4.2 vCPU-hours."]}}